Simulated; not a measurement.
{"material": "amorphous Hf₀.₅La₀.₅O₁.₂₇N₀.₃₂ on In₂AsP", "family": "amorphous insulators on silicon, germanium and other cubic channels", "design": {"channel": "In2AsP", "host": "La", "guest": "Hf", "share": 0.5, "nitrogen": 0.2}, "what": "one periodic stack of amorphous Hf₀.₅La₀.₅O₁.₂₇N₀.₃₂ and In₂AsP(001), with two interfaces", "formula": "Hf27In48La27As20N19O78P20", "method": "A stack is periodic, with two abrupt interfaces on In₂AsP(001), and has no native oxide, interlayer, hydrogen or fixed charge. Both of the channel's faces end in In. The insulator has just enough extra anions to take the electrons of the faces' cut bonds. The channel is an unstrained, ordered cell of eight atoms, and not a random alloy. The insulator was melted and quenched between the faces by the learned potential PET-MAD, with every mass set to 25 u, under restraints that keep the channel whole, its back bonds free of anions, the anions apart and the film unpolarised. Then r²SCAN relaxed it for up to about eight steps at one k-point, with the channel's inner planes held, and lined up the two sides by the potentials at their atoms. The insulator's edges are medians over 6 cells of the glass alone, which PET-MAD quenched and r²SCAN relaxed. They are from PBE0 with 1/ε∞ of exact exchange, in one snapshot of PET-MAD's zero-point and 300 K vibrations. The channel's edges are HSE06's at r²SCAN's lattice, with the valence edge raised as spin–orbit coupling raises r²SCAN's. The code is our DFT code, but for the channel's lattice and spin–orbit shift and the glass's ε∞, which are VASP's.", "check_against_measurements": {"summary": "This method failed its check, against internal photoemission from one group on 12 channels and photoemission from seven groups on silicon. Between channels, a change in the insulator's conduction edge over the channel's valence edge was 0.68 eV off (root mean square), where 0.5 was allowed and predicting no change gives 0.70. A change of insulator was 0.69 eV off for electrons, against 0.64, and 0.87 for holes, against 0.92. Without silica, both were about twice as far off as predicting no change. Against internal photoemission, the conduction edges of insulators other than silica lay 0.5 eV too low on silicon, on average, and 0.5 eV too high on germanium. Barriers for holes were 0.7 eV too high on average, and Al₂O₃'s and HfO₂'s on silicon 0.9 to 2.3 eV too high. Nine of the alloy channels weren't compared, SiGe among them. The channel's gap, which the barrier for electrons subtracts, is unchecked, as are the density, the permittivity and the bonds.", "properties": {}}, "caveats": ["The potential feels no long-range field, and it sets where the ions near the interface end up, and so the interface's dipole. Melting eight pairs again in r²SCAN moved their mean barriers by up to 0.7 eV, and the standard errors leave that out.", "A stack has a gap if r²SCAN gives it over 0.3 eV at its one k-point. The others are averaged in, and the mean is unsound if they are the majority.", "By our own rule, a cell is partly crystallised if its cations' strongest Bragg peak is over half a perfect crystal's. Glassy ones have 0.15 to 0.4 of it, and some lie between.", "The hybrid's gaps of these glasses can miss those of real films by about 2 eV either way. Silica's is 9.9 eV against a measured 8.9 (Afanas'ev and Stesmans, 2000)."], "this_stack": {"electron_barrier_ev": 2.851, "hole_barrier_ev": 0.83, "r2scan_gap_at_one_k_point_ev": 1.123}, "mean_of_all_stacks": {"electron_barrier_ev": 2.734, "hole_barrier_ev": 0.947, "percent_with_a_gap": 100.0}, "partly_crystallised": false, "strongest_bragg_peak_of_the_cations": 0.243, "mean_atom_of_the_channel_faces": {"bonds_to_insulator_anions": 2.0, "bonds_to_insulator_cations": 0.125, "bonds_along_the_face": 0.0, "share_with_under_four_bonds": 0.125}, "largest_force_left_ev_angstrom": 0.503, "quench_ps": 13.8, "structure_from_learned_potential": {"lattice_angstrom": [[12.012, 0.0, 0.0], [0.0, 12.012, 0.0], [0.0, 0.0, 33.417]], "sites_fractional": [["In", 0.0187, 0.0204, 0.4542], ["In", 0.2202, 0.2161, 0.4368], ["In", 0.9849, 0.4914, 0.4376], ["In", 0.2748, 0.8158, 0.4545], ["In", 0.511, 0.0114, 0.4553], ["In", 0.7362, 0.2463, 0.453], ["In", 0.5326, 0.5332, 0.4521], ["In", 0.7575, 0.7575, 0.4442], ["P", 0.1253, 0.3722, 0.4014], ["As", 0.3878, 0.1263, 0.4027], ["P", 0.1264, 0.8889, 0.4056], ["As", 0.3739, 0.6432, 0.4127], ["P", 0.6278, 0.3834, 0.408], ["As", 0.8745, 0.1274, 0.4075], ["P", 0.6252, 0.8842, 0.4068], ["As", 0.8785, 0.6368, 0.396], ["In", 0.9988, 0.2441, 0.3578], ["In", 0.2495, 0.0043, 0.3581], ["In", 0.016, 0.7619, 0.3574], ["In", 0.2547, 0.5104, 0.3611], ["In", 0.5115, 0.2599, 0.3593], ["In", 0.7487, 0.0032, 0.36], ["In", 0.5052, 0.7525, 0.3611], ["In", 0.7456, 0.5006, 0.3583], ["P", 0.125, 0.125, 0.3145], ["As", 0.375, 0.375, 0.3145], ["P", 0.125, 0.625, 0.3145], ["As", 0.375, 0.875, 0.3145], ["P", 0.625, 0.125, 0.3145], ["As", 0.875, 0.375, 0.3145], ["P", 0.625, 0.625, 0.3145], ["As", 0.875, 0.875, 0.3145], ["In", 0.004, 0.0, 0.2696], ["In", 0.246, 0.25, 0.2696], ["In", 0.004, 0.5, 0.2696], ["In", 0.246, 0.75, 0.2696], ["In", 0.504, 0.0, 0.2696], ["In", 0.746, 0.25, 0.2696], ["In", 0.504, 0.5, 0.2696], ["In", 0.746, 0.75, 0.2696], ["P", 0.125, 0.375, 0.2247], ["As", 0.375, 0.125, 0.2247], ["P", 0.125, 0.875, 0.2247], ["As", 0.375, 0.625, 0.2247], ["P", 0.625, 0.375, 0.2247], ["As", 0.875, 0.125, 0.2247], ["P", 0.625, 0.875, 0.2247], ["As", 0.875, 0.625, 0.2247], ["In", 0.004, 0.25, 0.1797], ["In", 0.246, 0.0, 0.1797], ["In", 0.004, 0.75, 0.1797], ["In", 0.246, 0.5, 0.1797], ["In", 0.504, 0.25, 0.1797], ["In", 0.746, 0.0, 0.1797], ["In", 0.504, 0.75, 0.1797], ["In", 0.746, 0.5, 0.1797], ["P", 0.125, 0.125, 0.1348], ["As", 0.375, 0.375, 0.1348], ["P", 0.125, 0.625, 0.1348], ["As", 0.375, 0.875, 0.1348], ["P", 0.625, 0.125, 0.1348], ["As", 0.875, 0.375, 0.1348], ["P", 0.625, 0.625, 0.1348], ["As", 0.875, 0.875, 0.1348], ["In", 0.0004, 0.0061, 0.0874], ["In", 0.2436, 0.2498, 0.0913], ["In", 0.0082, 0.4951, 0.0897], ["In", 0.2405, 0.7536, 0.0896], ["In", 0.499, 0.003, 0.0898], ["In", 0.7454, 0.2562, 0.0876], ["In", 0.5048, 0.5017, 0.091], ["In", 0.7323, 0.7604, 0.0905], ["P", 0.1395, 0.3767, 0.0426], ["As", 0.3568, 0.1174, 0.0442], ["P", 0.1237, 0.8778, 0.0407], ["As", 0.38, 0.6315, 0.0463], ["P", 0.62, 0.3829, 0.0433], ["As", 0.8819, 0.1426, 0.0375], ["P", 0.6182, 0.8892, 0.0408], ["As", 0.8433, 0.6031, 0.0501], ["In", 0.0428, 0.249, 0.9916], ["In", 0.2433, 0.025, 0.9835], ["In", 0.9583, 0.76, 0.0224], ["In", 0.3015, 0.4704, 0.002], ["In", 0.4906, 0.2484, 0.0051], ["In", 0.7139, 0.0513, 0.9989], ["In", 0.4978, 0.7529, 0.9958], ["In", 0.7026, 0.533, 0.9923], ["O", 0.0197, 0.6839, 0.8278], ["O", 0.8187, 0.2412, 0.5069], ["Hf", 0.5396, 0.8952, 0.8479], ["O", 0.1634, 0.9101, 0.9378], ["Hf", 0.5211, 0.4788, 0.5628], ["O", 0.6635, 0.7854, 0.6043], ["O", 0.349, 0.184, 0.5292], ["La", 0.9021, 0.3526, 0.8992], ["O", 0.7017, 0.9252, 0.5328], ["N", 0.8021, 0.0972, 0.735], ["O", 0.2378, 0.6626, 0.7918], ["O", 0.0552, 0.5797, 0.7027], ["Hf", 0.8734, 0.9612, 0.7068], ["O", 0.0463, 0.2059, 0.764], ["N", 0.8579, 0.7428, 0.4981], ["O", 0.764, 0.3151, 0.754], ["O", 0.5401, 0.9368, 0.7877], ["O", 0.2827, 0.3924, 0.7918], ["Hf", 0.2698, 0.0461, 0.5156], ["N", 0.556, 0.5091, 0.8722], ["La", 0.1814, 0.4195, 0.7271], ["La", 0.1311, 0.1076, 0.7123], ["O", 0.7696, 0.8843, 0.7545], ["N", 0.5964, 0.1583, 0.7688], ["N", 0.4995, 0.8542, 0.9086], ["O", 0.2237, 0.9755, 0.5649], ["Hf", 0.6773, 0.2104, 0.7151], ["Hf", 0.2272, 0.9598, 0.8099], ["N", 0.7342, 0.9045, 0.6719], ["La", 0.4275, 0.0743, 0.7494], ["O", 0.0654, 0.4491, 0.7763], ["La", 0.2576, 0.4528, 0.5191], ["N", 0.9019, 0.6064, 0.6322], ["N", 0.5947, 0.1519, 0.9671], ["O", 0.1126, 0.5606, 0.473], ["N", 0.3072, 0.2157, 0.7161], ["O", 0.6538, 0.6434, 0.4773], ["Hf", 0.0716, 0.6676, 0.5135], ["O", 0.1032, 0.1085, 0.9636], ["La", 0.5988, 0.7487, 0.5453], ["Hf", 0.3233, 0.8841, 0.9092], ["O", 0.3661, 0.2209, 0.6271], ["O", 0.9441, 0.0058, 0.5109], ["O", 0.7204, 0.2708, 0.8836], ["Hf", 0.8852, 0.2196, 0.7775], ["O", 0.2221, 0.7265, 0.6866], ["La", 0.773, 0.7742, 0.9258], ["O", 0.4134, 0.3738, 0.968], ["N", 0.3632, 0.0364, 0.9344], ["Hf", 0.8052, 0.5743, 0.5121], ["O", 0.7145, 0.4969, 0.7998], ["O", 0.2824, 0.1146, 0.8014], ["O", 0.5495, 0.0635, 0.8767], ["Hf", 0.0793, 0.6819, 0.6523], ["Hf", 0.811, 0.7792, 0.6368], ["O", 0.1593, 0.8099, 0.5035], ["La", 0.3548, 0.1504, 0.8676], ["O", 0.5346, 0.086, 0.5841], ["O", 0.2318, 0.5474, 0.9509], ["La", 0.0878, 0.7698, 0.7505], ["Hf", 0.4214, 0.2786, 0.6807], ["La", 0.5932, 0.3633, 0.9214], ["O", 0.3087, 0.5327, 0.8695], ["O", 0.775, 0.2478, 0.6619], ["O", 0.4993, 0.8793, 0.7043], ["La", 0.9156, 0.523, 0.8077], ["O", 0.6196, 0.1292, 0.4781], ["O", 0.6195, 0.7015, 0.7671], ["O", 0.8468, 0.4612, 0.4729], ["O", 0.112, 0.3787, 0.5576], ["N", 0.9224, 0.9246, 0.8904], ["O", 0.5514, 0.4919, 0.6236], ["Hf", 0.3987, 0.4387, 0.8308], ["O", 0.4867, 0.5289, 0.7919], ["La", 0.4501, 0.6443, 0.9075], ["La", 0.8979, 0.8358, 0.8284], ["O", 0.0626, 0.2766, 0.6721], ["La", 0.6987, 0.1314, 0.5454], ["Hf", 0.052, 0.0264, 0.908], ["Hf", 0.8875, 0.6142, 0.7016], ["Hf", 0.3139, 0.8634, 0.6868], ["Hf", 0.6529, 0.807, 0.7206], ["O", 0.4655, 0.632, 0.709], ["O", 0.8999, 0.6677, 0.7574], ["N", 0.9507, 0.5765, 0.5426], ["Hf", 0.1687, 0.6296, 0.8447], ["O", 0.3924, 0.8255, 0.633], ["O", 0.3409, 0.7714, 0.9575], ["N", 0.2829, 0.9013, 0.7517], ["N", 0.3774, 0.9313, 0.4882], ["O", 0.0188, 0.9485, 0.7349], ["O", 0.3685, 0.3948, 0.5733], ["O", 0.2522, 0.3082, 0.8771], ["Hf", 0.6969, 0.0254, 0.7825], ["O", 0.3575, 0.923, 0.848], ["O", 0.7961, 0.1216, 0.817], ["O", 0.2029, 0.6179, 0.5444], ["O", 0.7046, 0.9537, 0.9432], ["N", 0.6094, 0.6557, 0.9598], ["O", 0.7237, 0.6851, 0.6884], ["N", 0.1432, 0.1247, 0.4821], ["Hf", 0.8573, 0.8828, 0.5336], ["Hf", 0.5348, 0.0139, 0.9326], ["O", 0.8601, 0.1401, 0.5859], ["Hf", 0.63, 0.6102, 0.8312], ["O", 0.91, 0.3608, 0.6046], ["O", 0.3276, 0.4224, 0.6717], ["O", 0.1338, 0.5344, 0.6241], ["Hf", 0.1856, 0.4305, 0.9094], ["O", 0.476, 0.2974, 0.846], ["O", 0.7055, 0.9273, 0.8403], ["La", 0.7797, 0.0734, 0.8871], ["La", 0.9876, 0.2214, 0.539], ["La", 0.1383, 0.7219, 0.949], ["N", 0.0789, 0.4904, 0.8699], ["O", 0.5373, 0.1327, 0.6851], ["O", 0.8977, 0.8592, 0.5907], ["La", 0.6221, 0.5178, 0.7343], ["O", 0.4573, 0.4795, 0.5044], ["O", 0.6771, 0.5536, 0.5516], ["O", 0.7587, 0.4353, 0.9443], ["O", 0.7611, 0.6876, 0.8593], ["O", 0.0751, 0.1694, 0.5998], ["O", 0.5823, 0.3145, 0.5646], ["O", 0.7933, 0.4789, 0.6983], ["O", 0.94, 0.7414, 0.9611], ["O", 0.0815, 0.8891, 0.8083], ["O", 0.5048, 0.7304, 0.8386], ["O", 0.4511, 0.6427, 0.5693], ["N", 0.9527, 0.7857, 0.6774], ["La", 0.0711, 0.9675, 0.6128], ["La", 0.5643, 0.9626, 0.6409], ["O", 0.2232, 0.7422, 0.8854], ["O", 0.167, 0.0464, 0.8663], ["O", 0.1352, 0.7807, 0.6069], ["Hf", 0.4443, 0.2246, 0.5753], ["Hf", 0.9916, 0.5035, 0.5941], ["La", 0.6604, 0.3052, 0.8182], ["La", 0.415, 0.7218, 0.7708], ["La", 0.1926, 0.3245, 0.6206], ["Hf", 0.9265, 0.2084, 0.6378], ["O", 0.0659, 0.3544, 0.9422], ["O", 0.9463, 0.1602, 0.9051], ["O", 0.2135, 0.9754, 0.6652], ["O", 0.9598, 0.0585, 0.6648], ["La", 0.4041, 0.5951, 0.6485], ["N", 0.9131, 0.323, 0.8262], ["La", 0.2893, 0.7865, 0.5689], ["La", 0.736, 0.4306, 0.6367], ["La", 0.1222, 0.3033, 0.82], ["O", 0.5705, 0.3509, 0.7011]]}, "structure_after_r2scan": {"lattice_angstrom": [[12.012, 0.0, 0.0], [0.0, 12.012, 0.0], [0.0, 0.0, 33.417]], "sites_fractional": [["In", 0.0143, 0.0086, 0.4553], ["In", 0.2165, 0.2044, 0.4395], ["In", 0.9843, 0.4818, 0.437], ["In", 0.2743, 0.8064, 0.4542], ["In", 0.512, 0.0025, 0.4574], ["In", 0.7392, 0.2459, 0.4554], ["In", 0.5338, 0.5279, 0.4539], ["In", 0.7639, 0.7516, 0.4466], ["P", 0.1263, 0.3631, 0.4017], ["As", 0.3875, 0.1205, 0.4047], ["P", 0.1257, 0.8834, 0.4055], ["As", 0.3758, 0.6377, 0.4128], ["P", 0.6268, 0.3783, 0.4088], ["As", 0.8743, 0.1246, 0.4088], ["P", 0.6295, 0.8782, 0.4082], ["As", 0.8781, 0.6305, 0.3961], ["In", 0.996, 0.2402, 0.3583], ["In", 0.2482, 0.0029, 0.3591], ["In", 0.0135, 0.7583, 0.3579], ["In", 0.2532, 0.5073, 0.362], ["In", 0.5075, 0.2561, 0.3606], ["In", 0.7481, 0.0021, 0.3611], ["In", 0.506, 0.7513, 0.3621], ["In", 0.7423, 0.4971, 0.3592], ["P", 0.125, 0.125, 0.3145], ["As", 0.375, 0.375, 0.3145], ["P", 0.125, 0.625, 0.3145], ["As", 0.375, 0.875, 0.3145], ["P", 0.625, 0.125, 0.3145], ["As", 0.875, 0.375, 0.3145], ["P", 0.625, 0.625, 0.3145], ["As", 0.875, 0.875, 0.3145], ["In", 0.004, 0.0, 0.2696], ["In", 0.246, 0.25, 0.2696], ["In", 0.004, 0.5, 0.2696], ["In", 0.246, 0.75, 0.2696], ["In", 0.504, 0.0, 0.2696], ["In", 0.746, 0.25, 0.2696], ["In", 0.504, 0.5, 0.2696], ["In", 0.746, 0.75, 0.2696], ["P", 0.125, 0.375, 0.2247], ["As", 0.375, 0.125, 0.2247], ["P", 0.125, 0.875, 0.2247], ["As", 0.375, 0.625, 0.2247], ["P", 0.625, 0.375, 0.2247], ["As", 0.875, 0.125, 0.2247], ["P", 0.625, 0.875, 0.2247], ["As", 0.875, 0.625, 0.2247], ["In", 0.004, 0.25, 0.1797], ["In", 0.246, 0.0, 0.1797], ["In", 0.004, 0.75, 0.1797], ["In", 0.246, 0.5, 0.1797], ["In", 0.504, 0.25, 0.1797], ["In", 0.746, 0.0, 0.1797], ["In", 0.504, 0.75, 0.1797], ["In", 0.746, 0.5, 0.1797], ["P", 0.125, 0.125, 0.1348], ["As", 0.375, 0.375, 0.1348], ["P", 0.125, 0.625, 0.1348], ["As", 0.375, 0.875, 0.1348], ["P", 0.625, 0.125, 0.1348], ["As", 0.875, 0.375, 0.1348], ["P", 0.625, 0.625, 0.1348], ["As", 0.875, 0.875, 0.1348], ["In", 0.0036, 0.0018, 0.0879], ["In", 0.2477, 0.2467, 0.0912], ["In", 0.0108, 0.4927, 0.0891], ["In", 0.2481, 0.7455, 0.0884], ["In", 0.5011, 0.9997, 0.0887], ["In", 0.7476, 0.2528, 0.0876], ["In", 0.5053, 0.5016, 0.0899], ["In", 0.736, 0.7552, 0.089], ["P", 0.1425, 0.3721, 0.0431], ["As", 0.355, 0.1096, 0.0446], ["P", 0.1282, 0.8741, 0.0424], ["As", 0.3905, 0.6338, 0.0433], ["P", 0.6213, 0.3769, 0.0444], ["As", 0.8821, 0.1338, 0.039], ["P", 0.6173, 0.8808, 0.04], ["As", 0.8496, 0.6008, 0.0487], ["In", 0.0496, 0.2252, 0.9964], ["In", 0.2434, 0.9949, 0.9862], ["In", 0.9705, 0.7529, 0.0185], ["In", 0.3056, 0.4692, 0.0025], ["In", 0.4908, 0.2399, 0.0065], ["In", 0.714, 0.0423, 0.0001], ["In", 0.5042, 0.7533, 0.9858], ["In", 0.7073, 0.5209, 0.992], ["O", 0.0292, 0.6626, 0.8472], ["O", 0.8204, 0.2327, 0.509], ["Hf", 0.5468, 0.8793, 0.8508], ["O", 0.1595, 0.8781, 0.9403], ["Hf", 0.5266, 0.4573, 0.5642], ["O", 0.6988, 0.7337, 0.5985], ["O", 0.3487, 0.1591, 0.5303], ["La", 0.9078, 0.3311, 0.9037], ["O", 0.7005, 0.9081, 0.5353], ["N", 0.8042, 0.081, 0.7348], ["O", 0.2511, 0.6564, 0.7911], ["O", 0.0734, 0.5645, 0.7068], ["Hf", 0.8745, 0.9427, 0.7077], ["O", 0.0534, 0.2224, 0.7612], ["N", 0.8675, 0.7294, 0.4995], ["O", 0.7656, 0.2988, 0.7552], ["O", 0.5429, 0.9175, 0.7911], ["O", 0.2948, 0.365, 0.794], ["Hf", 0.2658, 0.0259, 0.516], ["N", 0.5513, 0.4912, 0.8717], ["La", 0.2006, 0.4004, 0.7329], ["La", 0.1329, 0.0963, 0.714], ["O", 0.7668, 0.865, 0.7523], ["N", 0.6015, 0.1377, 0.7703], ["N", 0.5079, 0.8355, 0.9138], ["O", 0.2251, 0.9563, 0.5658], ["Hf", 0.6814, 0.1963, 0.7159], ["Hf", 0.2363, 0.9307, 0.8117], ["N", 0.7351, 0.8766, 0.6704], ["La", 0.431, 0.0584, 0.7506], ["O", 0.1017, 0.4778, 0.7943], ["La", 0.2587, 0.45, 0.5222], ["N", 0.9195, 0.5851, 0.6343], ["N", 0.5936, 0.1411, 0.9691], ["O", 0.1093, 0.5566, 0.4715], ["N", 0.3104, 0.2094, 0.7178], ["O", 0.6576, 0.6377, 0.4783], ["Hf", 0.0622, 0.6621, 0.5115], ["O", 0.1014, 0.0809, 0.9677], ["La", 0.5983, 0.7293, 0.5465], ["Hf", 0.3158, 0.8679, 0.9092], ["O", 0.3708, 0.2128, 0.6291], ["O", 0.9381, 0.9892, 0.5115], ["O", 0.7277, 0.2506, 0.8859], ["Hf", 0.8914, 0.2075, 0.7764], ["O", 0.2439, 0.7069, 0.6864], ["La", 0.7673, 0.7586, 0.9249], ["O", 0.4161, 0.3665, 0.9695], ["N", 0.3635, 0.0168, 0.9379], ["Hf", 0.8052, 0.5563, 0.511], ["O", 0.7211, 0.4757, 0.8034], ["O", 0.2741, 0.0888, 0.8034], ["O", 0.5529, 0.0443, 0.8793], ["Hf", 0.0922, 0.6552, 0.6533], ["Hf", 0.8273, 0.7533, 0.6376], ["O", 0.1579, 0.8025, 0.5023], ["La", 0.3575, 0.1279, 0.8681], ["O", 0.537, 0.0738, 0.586], ["O", 0.2332, 0.532, 0.9499], ["La", 0.1081, 0.7617, 0.7464], ["Hf", 0.427, 0.2699, 0.6828], ["La", 0.5957, 0.3466, 0.9215], ["O", 0.3049, 0.4977, 0.8676], ["O", 0.7809, 0.2399, 0.6639], ["O", 0.5016, 0.8805, 0.7061], ["La", 0.9161, 0.5126, 0.8165], ["O", 0.6228, 0.1211, 0.478], ["O", 0.636, 0.6827, 0.7716], ["O", 0.8419, 0.4454, 0.4697], ["O", 0.1143, 0.3635, 0.558], ["N", 0.9303, 0.9038, 0.8919], ["O", 0.5637, 0.4704, 0.6241], ["Hf", 0.4145, 0.4195, 0.8311], ["O", 0.4936, 0.5131, 0.7908], ["La", 0.4339, 0.6238, 0.9055], ["La", 0.91, 0.8116, 0.8284], ["O", 0.0653, 0.2557, 0.672], ["La", 0.6983, 0.1183, 0.5458], ["Hf", 0.0573, 0.0014, 0.9108], ["Hf", 0.9066, 0.6034, 0.7081], ["Hf", 0.3279, 0.8492, 0.6864], ["Hf", 0.6517, 0.7786, 0.7174], ["O", 0.5114, 0.6525, 0.7064], ["O", 0.9219, 0.6564, 0.7646], ["N", 0.9493, 0.5585, 0.5412], ["Hf", 0.1734, 0.586, 0.8375], ["O", 0.4084, 0.8165, 0.6328], ["O", 0.3401, 0.753, 0.9555], ["N", 0.2913, 0.8816, 0.7527], ["N", 0.3787, 0.9178, 0.4887], ["O", 0.0187, 0.9426, 0.7371], ["O", 0.3707, 0.3766, 0.5731], ["O", 0.2386, 0.2678, 0.8831], ["Hf", 0.7025, 0.0041, 0.7828], ["O", 0.3721, 0.9061, 0.8494], ["O", 0.804, 0.1036, 0.8162], ["O", 0.19, 0.6115, 0.5453], ["O", 0.7094, 0.9448, 0.9452], ["N", 0.6183, 0.6405, 0.9586], ["O", 0.7431, 0.6601, 0.69], ["N", 0.1386, 0.1104, 0.4838], ["Hf", 0.8567, 0.8669, 0.5369], ["Hf", 0.5349, 0.9991, 0.9352], ["O", 0.8583, 0.1249, 0.5867], ["Hf", 0.6338, 0.5949, 0.8315], ["O", 0.9178, 0.3476, 0.6057], ["O", 0.3385, 0.4191, 0.6784], ["O", 0.144, 0.5124, 0.6241], ["Hf", 0.1865, 0.3998, 0.9144], ["O", 0.4815, 0.2761, 0.8499], ["O", 0.7139, 0.9077, 0.842], ["La", 0.7878, 0.0537, 0.8868], ["La", 0.9899, 0.204, 0.5402], ["La", 0.1192, 0.6901, 0.9325], ["N", 0.075, 0.4553, 0.8772], ["O", 0.5402, 0.1239, 0.6862], ["O", 0.9117, 0.8427, 0.5923], ["La", 0.6425, 0.4991, 0.7377], ["O", 0.4578, 0.4762, 0.5057], ["O", 0.6778, 0.5275, 0.5487], ["O", 0.7623, 0.4168, 0.9457], ["O", 0.7687, 0.6625, 0.8593], ["O", 0.0762, 0.1517, 0.6005], ["O", 0.5793, 0.2933, 0.5612], ["O", 0.8204, 0.4639, 0.7052], ["O", 0.9358, 0.7194, 0.9597], ["O", 0.0896, 0.8618, 0.8074], ["O", 0.5103, 0.7147, 0.8415], ["O", 0.4499, 0.6215, 0.5741], ["N", 0.9684, 0.7662, 0.6799], ["La", 0.0778, 0.9489, 0.6163], ["La", 0.5682, 0.961, 0.6439], ["O", 0.2469, 0.7166, 0.8806], ["O", 0.1862, 0.9933, 0.8726], ["O", 0.1484, 0.7636, 0.6114], ["Hf", 0.4424, 0.2077, 0.5757], ["Hf", 0.0024, 0.486, 0.5915], ["La", 0.6695, 0.2814, 0.8198], ["La", 0.4287, 0.7163, 0.773], ["La", 0.1937, 0.3068, 0.6228], ["Hf", 0.9281, 0.1915, 0.6385], ["O", 0.0668, 0.3315, 0.9484], ["O", 0.959, 0.1395, 0.9039], ["O", 0.2213, 0.9608, 0.6686], ["O", 0.9588, 0.0415, 0.6653], ["La", 0.4247, 0.5849, 0.6504], ["N", 0.9161, 0.3097, 0.8249], ["La", 0.2921, 0.7693, 0.5699], ["La", 0.7585, 0.4307, 0.6411], ["La", 0.1231, 0.2925, 0.8242], ["O", 0.5743, 0.3391, 0.7058]]}, "definitions": "The barrier for holes is the channel's valence edge less the insulator's, and that for electrons is the insulator's conduction edge less the channel's. By our own rule, the glass's valence edge passes over one filled level for every 20 anions, which in oxides usually puts it 0.2 to 0.7 eV under the highest, and with nitrogen can put it further. Its conduction edge passes over up to as many empty levels that are spread over fewer than ten atoms.", "run_times": ["r²SCAN and HSE06 on the channel's crystal in our DFT code (8 atoms): 118 s on 16 vCPUs (AMD EPYC).", "melt, quench and vibrations of the glass with PET-MAD, 6 runs (98 atoms): 749 to 2,158 s each on 4 vCPUs (AMD EPYC, Intel Xeon).", "r²SCAN relaxation of the glass in our DFT code, 6 runs (98 atoms): 384 to 1,051 s each on 16 vCPUs (AMD EPYC, Intel Xeon).", "levels of the glass in our DFT code, once with HSE06 and twice with dielectric-dependent PBE0, 6 runs (98 atoms): 467 to 2,624 s each on 16 vCPUs (AMD EPYC, Intel Xeon).", "melt and quench of the insulator on the channel with PET-MAD, 10 runs (239 atoms): 798 to 1,563 s each on 16 vCPUs (AMD EPYC, Intel Xeon).", "r²SCAN relaxation of the stack in our DFT code, 10 runs (239 atoms): 393 to 799 s each on 16 vCPUs (AMD EPYC, Intel Xeon)."]}